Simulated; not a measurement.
{"formula": "Pt3IrTe8", "space_group": "C2/m", "property": "relaxed structure and formation energy", "method": {"name": "r²SCAN+rVV10", "program": "our DFT code", "known_error": "On layered crystals in our tests, it missed measured formation enthalpies by 0.08 eV per atom and volumes by 1.9% on average. Its competing phases and elements may have used any of our builds. Put on one zero, their energies agreed within 0.13 meV per atom in nine of ten, but about one magnetic run in fifty ended in another state."}, "notes": ["A learned potential took the relaxation's first steps, and DFT finished it. No distortion of lower symmetry was looked for, except any that an order of spins or orbitals brings, so the crystal may be unstable against one.", "The values with spin–orbit coupling rest on a further run, with no atom moved. All the others leave it out. In our tests on six compounds, our DFT code and VASP differed by 0.01 eV per atom on average in the coupling's effect on the formation energy.", "The hull is built from a list of measured and predicted phases of these elements, in the same method. Most of those were relaxed by a learned potential and then loosely by DFT, which in a few left the potential's cell as it was.", "In our tests the cohesive energies of 22 transition metals missed by 0.4 eV per atom on average, and a compound carries its elements' errors in proportion.", "The states at the Fermi level are averaged over about 0.1 eV.", "A label such as Pt1 counts that element's sites, in the structure's order.", "The formation energy is relative to fcc Pt, fcc Ir and trigonal Te.", "Our list of phases has no other structure of this formula, so none was compared."], "values": {"formation_energy_eV_per_atom": -0.424, "energy_above_hull_meV_per_atom": 0, "cohesive_energy_eV_per_atom": 4.26, "band_gap_eV": 0.0, "states_at_fermi_level_per_eV_per_atom": 0.18, "unenhanced_sommerfeld_coefficient_mJ_per_K2_per_mol_of_atoms": 0.43, "density_g_per_cm3": 10.01, "volume_Å3_per_atom": 24.85, "magnetic_order": "none", "formation_energy_with_spin_orbit_eV_per_atom": -0.402, "band_gap_with_spin_orbit_eV": 0.0, "states_at_fermi_level_with_spin_orbit_per_eV_per_atom": 0.18, "dimensions_of_bonding": 2, "is_polar": false, "nearest_neighbours_Å": {"Ir–Te": 2.66, "Pt–Te": 2.68}, "neighbours": {"Pt1": "6 Te (2 at 2.68 and 4 at 2.70 Å) [PtTe₆ octahedron, angles 82 to 98°]", "Pt2": "6 Te (2 at 2.68, 2 at 2.70 and 2 at 2.71 Å) [PtTe₆ octahedron, angles 82 to 98°]", "Ir": "6 Te at 2.66 Å [IrTe₆ octahedron, angles 84 to 96°]", "Te1": "1 Ir at 2.66 Å and 2 Pt at 2.70 Å", "Te2": "3 Pt at 2.68 Å", "Te3": "1 Ir at 2.66 Å and 2 Pt at 2.70 and 2.71 Å"}, "lowest_mixture_of_other_formulas": [{"formula": "Pt2IrTe6", "space_group": "P-31m", "share_of_atoms": 0.75, "formation_energy_eV_per_atom": -0.42, "structure_is_by_analogy": true}, {"formula": "PtTe2", "space_group": "P-3m1", "share_of_atoms": 0.25, "formation_energy_eV_per_atom": -0.427, "structure_is_from": "the Materials Project"}], "energy_above_that_mixture_meV_per_atom": -2}, "structure": {"cell": {"a": 10.624, "b": 8.051, "c": 8.77, "beta": 127.35}, "sites": [["Pt", "2a", 0, 0, 0], ["Pt", "4f", 0.25, 0.25, 0.5], ["Ir", "2b", 0, 0.5, 0], ["Te", "4i", 0.2091, 0, 0.6712], ["Te", "4i", 0.293, 0, 0.3334], ["Te", "8j", 0.0455, 0.2538, 0.8365]], "relaxed_in": "r²SCAN+rVV10", "before_relaxation": {"source": "a guess, made by putting other elements into another crystal's structure, and relaxing or resizing it with learned potentials", "space_group": "C2/m", "cell": {"a": 11.115, "b": 8.08, "c": 8.952, "beta": 128.37}, "sites": [["Pt", "2a", 0, 0, 0], ["Pt", "4f", 0.25, 0.25, 0.5], ["Ir", "2b", 0, 0.5, 0], ["Te", "4i", 0.2146, 0, 0.672], ["Te", "4i", 0.2871, 0, 0.3328], ["Te", "8j", 0.0404, 0.2539, 0.8361]]}}, "notes_on_the_results": {"notes": ["Through its 6 Te, each Pt shares edges with 4 Pt and 2 Ir. Through its 6 Te, Ir shares edges with 6 Pt.", "The strongest bonds, judged by their lengths, form layers, and the shortest contact between those is Te–Te at 3.46 Å.", "The relaxed crystal is itself among the listed phases, one built by analogy with a form of Pd₃IrTe₈.", "No lower state came from starting with parallel spins."]}, "run_times": {"relaxation_and_ground_state": ["The learned potential PET-MAD, first guess at the structure, which DFT may not use (12 atoms): 13 s on 4 vCPUs (AMD EPYC).", "Our DFT code, r²SCAN+rVV10 single point (12 atoms, 32 k-points, spin-polarised): 19 s on 4 vCPUs (AMD EPYC).", "Our DFT code, r²SCAN+rVV10 single point, 3 runs (12 atoms, 128 k-points, light settings): from 8 s to 15 s (spin-polarised) on 16 vCPUs (AMD EPYC), summing to 34 s.", "Our DFT code, r²SCAN+rVV10 relaxation, 2 runs (12 atoms): 27 s (144 k-points, 8 steps) and 28 s (288 k-points, 5 steps) on 16 vCPUs (AMD EPYC).", "Our DFT code, r²SCAN+rVV10 single point with band energies (12 atoms, 150 k-points, bands at 221 k-points): 24 s on 16 vCPUs (AMD EPYC).", "Our DFT code, r²SCAN+rVV10 single point with density of states (12 atoms, 75 k-points, 600-point k-mesh for the density of states): 20 s on 16 vCPUs (AMD EPYC).", "Our DFT code, r²SCAN+rVV10+SOC single point with density of states (12 atoms, 75 k-points, 600-point k-mesh for the density of states): 56 s on 16 vCPUs (AMD EPYC).", "Together these used 53 vCPU-minutes."]}}